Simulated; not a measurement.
{"formula": "Ba4AuIn2", "space_group": "I4/mmm", "property": "optical response and colour of a metal", "method": {"name": "r²SCAN", "program": "dft", "known_error": "In our tests on 21 metals, its reflectance near 633 nm missed the measured one by 4 percentage points in the median, but by 19 to 28 in copper, TiN and AuAl₂, and in an earlier test by 38 in VN."}, "notes": ["The spectrum is that of independent particles, without local fields or spin–orbit coupling. The free electrons' damping isn't calculated, but taken as 0.1 eV. The transitions between bands are smeared by 0.1 eV, and their lifetimes, which would smooth peaks and dips, are left out.", "A reflectance is a flat surface's at normal incidence, and the colour is that of its mirror reflection in daylight. They and ε are means over polarisations. The film is free-standing and has that mean ε, and the sunlight is AM1.5G. The sphere is far smaller than the wavelength, and a value for a range is a mean over photon energy. The dip is the lowest clear local minimum from 390 to 750 nm, and its place is only rough.", "These are the figures of the magnetic order that is given, and can change much with that order. The plasma energy and colour can be far off if the moments are false.", "The lowest plasmon is taken as the first energy at which ε₁ rises through zero with an ε₂ under 2, or under 5 if that zero is sharp. The strongest peak of energy loss can lie far higher. Over 8 eV ε₁ often grazes zero, so the plasmon can be many eV wide, and another zero could have counted. Its energy hasn't been tested against measurement."], "caution": "The crystal's structure or ground state is in some doubt; see the notes after the results.", "structure": {"cell": {"a": 5.702, "c": 17.366}, "sites": [["Ba", "8g", 0, 0.5, 0.1201], ["Au", "2a", 0, 0, 0], ["In", "4e", 0, 0, 0.2529]], "relaxed_in": "r²SCAN", "starting_structure": "a calculated one from the Alexandria database"}, "values": {"unscreened_plasma_energy_of_free_electrons_eV": 2.62, "least_unscreened_plasma_energy_over_polarisations_eV": 1.67, "polarisation_of_plasmon_and_onset": "across c", "lowest_plasmon_eV": 8.69, "interband_onset_eV": null, "reflectance_percent": {"450 nm": 48, "550 nm": 47, "633 nm": 55, "650 nm": 56}, "permittivity_at_633_nm": {"ε1": -4.9, "ε2": 10}, "dip_in_reflectance": {"wavelength_nm": 530, "reflectance_percent": 46}, "interband_ε2": {"0.5 eV": 61, "0.75 eV": 39, "1 eV": 25, "1.25 eV": 18, "1.5 eV": 16, "2 eV": 9.7, "3 eV": 5.2, "5 eV": 5.0}, "plasmonic_quality_−ε1/ε2_at_633_nm": 0.48, "colour_CIELAB": {"L*": 76, "a*": 4, "b*": 1, "C*": 4}, "sunlight_absorbed_by_an_opaque_piece_percent": 43, "daylight_through_a_10_nm_film_percent": 43, "width_of_hyperbolic_range_eV": 0.0, "absorption_of_a_small_sphere_in_water_um2_per_um3": {"400 to 700 nm": 35, "700 to 1350 nm": 8.3}, "mean_interband_ε2_from_800_to_2500_nm": 29}, "ground_state": {"method": "r²SCAN", "program": "dft", "energy_above_hull_meV_per_atom": 62, "magnetic_order": "ferromagnetic", "kind_of_order_is_decided_in_this_method": false}, "notes_on_the_results": {"notes": ["The free electrons' plasma energy is 2.62 eV (3.0 across c and 1.7 along c). The plasmon is given for light polarised across c, where the crystal conducts best. That polarisation's ε₁ first rises through zero at 3.68 eV, but with an ε₂ of 4.7 that is too damped to count as a plasmon. With such a loss a zero counts only if its width is under a fifth of its energy, and this one's width is more than that energy. The lowest zero that is sharp, or has little loss, is the plasmon at 8.69 eV.", "Up to 8 eV, the mean ε₂ of the transitions between bands has a local peak of 5.3 at 4.4 eV. For light polarised across c, the ε₂ of the transitions between bands is already over 1 at 0.3 eV, the lowest energy that is looked at, so no onset is given. A clear window, in which it stays under 1 just above the plasmon, is looked for only where the plasmon lies under 5 eV.", "The absorption of a small sphere of it in water has no strong, clear peak between 0.5 and 5 eV, but rises to 95 μm² per μm³ by 5 eV. The sphere's plasmon needs ε₁ near −3.5 and a small ε₂.", "From 4.26 eV to 4.94 eV, ε₁ is negative for one polarisation and positive for another, and that is the widest of several such stretches. But to count as hyperbolic it has to be larger in size than ε₂ in both, and no such range is 0.05 eV wide. Within that stretch it comes nearest at 4.50 eV, where ε is −1.2 + 5.4i across c and 1.1 + 4.7i along c.", "The remaining notes are on the crystal's structure and ground state.", "The magnetic order is undecided, since a rougher run with opposed spins, which are slight within the atomic spheres, ended near or below parallel spins and wasn't followed up. DFT often gives a metal weak moments that the real one lacks, so this one's may not be real."]}, "run_times": {"this_property": ["r²SCAN single point with independent-particle optics (7 atoms, 288 k-points, 144-point k-mesh for the optics, 138 bands, k·p interpolation between the k-points, spin-polarised): 1.9 min on 4 vCPUs (Intel Xeon)."]}}